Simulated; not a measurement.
{"formula": "ZrPtAl", "space_group": "P-62m", "property": "plasma frequency and Fermi velocity", "method": {"name": "r²SCAN", "program": "The DFT code and BoltzTraP2 26.3.1", "known_error": "In our tests on 28 metals, its plasma frequencies missed the measured ones by 13% in the median and were mostly too high, most of all in the magnets Fe and FeSn, at 1.7 and 2.6 times the measured."}, "notes": ["BoltzTraP2 interpolated the bands from 288 irreducible k-points. The sums over the Fermi surface are at 300 K, without spin–orbit coupling. The plasma frequency is Drude's, unscreened. All electrons are taken to have one mean free path λ, which isn't calculated. Correlations that make electrons heavier are left out."], "values": {"plasma_frequency_eV": 3.26, "rms_fermi_velocity_1e5_m_per_s": 3.41, "resistivity_times_mean_free_path_1e-16_ohm_m2": 17.2, "lowest_plasma_frequency_eV": 2.45, "highest_plasma_frequency_eV": 4.46, "resistivity_times_mean_free_path_along_best_axis_1e-16_ohm_m2": 9.48, "resistivity_times_mean_free_path_along_worst_axis_1e-16_ohm_m2": 28.9}, "structure": {"cell": {"a": 6.799, "c": 3.986}, "sites": [["Zr", "3f", 0.4145, 0, 0], ["Pt", "1a", 0, 0, 0], ["Pt", "2d", "1/3", "2/3", 0.5], ["Al", "3g", 0.7523, 0, 0.5]], "relaxed_in": "r²SCAN", "starting_structure": "a calculated one from the Materials Project"}, "ground_state": {"method": "r²SCAN", "program": "dft", "energy_above_hull_meV_per_atom": 0, "magnetic_order": "none"}, "notes_on_the_results": {"notes": ["The plasma frequency is 2.45 eV in the ab plane and 4.46 along c, with a root mean square of 3.26.", "The resistivity times λ is 28.9 × 10⁻¹⁶ Ω m² in the ab plane and 9.48 along c, with a harmonic mean of 17.2."]}, "run_times": {"this_property": ["r²SCAN single point with band energies, 2 runs (9 atoms, 360 k-points): 41 s (bands at 56 k-points) and 43 s (bands at 126 k-points) on 4 vCPUs (AMD EPYC).", "r²SCAN single point with band energies, 3 runs (9 atoms, 360 k-points): from 13 s to 24 s (both of those: bands at 320 k-points) on 16 vCPUs, summing to 55 s.", "BoltzTraP2, band interpolation and Boltzmann transport, 3 runs (9 atoms, 6 bands): from 4 s (56 irreducible k-points) to 5 s (288 irreducible k-points) on 4 vCPUs (AMD EPYC), summing to 14 s.", "Together these used 21 vCPU-minutes."]}}